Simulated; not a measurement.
{"formula": "ScAuAl2", "space_group": "P4/mmm", "property": "plasma frequency and Fermi velocity", "method": {"name": "r²SCAN", "program": "The DFT code and BoltzTraP2 26.3.1", "known_error": "In our tests on 28 metals, its plasma frequencies missed the measured ones by 13% in the median and were mostly too high, most of all in the magnets Fe and FeSn, at 1.7 and 2.6 times the measured."}, "notes": ["BoltzTraP2 interpolated the bands from 270 irreducible k-points. The sums over the Fermi surface are at 300 K, without spin–orbit coupling. The plasma frequency is Drude's, unscreened. All electrons are taken to have one mean free path λ, which isn't calculated. Correlations that make electrons heavier are left out."], "values": {"plasma_frequency_eV": 5.8, "rms_fermi_velocity_1e5_m_per_s": 8.12, "resistivity_times_mean_free_path_1e-16_ohm_m2": 12.2, "lowest_plasma_frequency_eV": 5.77, "highest_plasma_frequency_eV": 5.87, "resistivity_times_mean_free_path_along_best_axis_1e-16_ohm_m2": 11.6, "resistivity_times_mean_free_path_along_worst_axis_1e-16_ohm_m2": 12.5}, "structure": {"cell": {"a": 4.108, "c": 4.079}, "sites": [["Sc", "1a", 0, 0, 0], ["Au", "1c", 0.5, 0.5, 0], ["Al", "2e", 0, 0.5, 0.5]], "relaxed_in": "r²SCAN", "starting_structure": "a calculated one from the Alexandria database"}, "ground_state": {"method": "r²SCAN", "program": "dft", "energy_above_hull_meV_per_atom": 81, "magnetic_order": "none"}, "notes_on_the_results": {"notes": ["The plasma frequency is 5.77 eV in the ab plane and 5.87 along c, with a root mean square of 5.80. On their own k-mesh, these sums have 0.34 states per eV and atom at the Fermi level.", "The resistivity times λ is 12.5 × 10⁻¹⁶ Ω m² in the ab plane and 11.6 along c, with a harmonic mean of 12.2.", "The remaining notes are on the crystal's structure and ground state.", "Another structure of this formula, one from Alexandria in space group Cmcm, lies 76 meV per atom below the crystal."]}, "run_times": {"this_property": ["r²SCAN single point with band energies, 3 runs (4 atoms, 640 k-points): from 8 s (bands at 112 k-points) to 13 s (bands at 320 k-points) on 4 vCPUs (Intel Xeon), summing to 31 s.", "BoltzTraP2, band interpolation and Boltzmann transport, 2 runs (4 atoms, 5 bands): 9 s (112 irreducible k-points) and 10 s (270 irreducible k-points) on 4 vCPUs (AMD EPYC).", "Together these used 3.3 vCPU-minutes."]}}